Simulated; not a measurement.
{"material": "amorphous In₉₅Zn₅ oxide", "nominal_atomic_percent": {"In": 38.38, "O": 59.6, "Zn": 2.02}, "how_its_cells_were_made": "The learned potential PET-MAD-S 1.6 cooled 6 melts of about 99 atoms (starting temperature 3300 to 3600 K) at 74 to 650 K/ps, with its pressure corrected to DFT's, to 45% of their starting temperature, and then to 300 K in a few ps. VASP, in r²SCAN+rVV10 without spin, then relaxed each glass's atoms and volume at 0 K. Springs kept the hot anions from pairing. So fast a quench leaves more disorder than a real glass has, and the composition may really crystallise or unmix.", "cells": 6, "density": {"method": "The volume that VASP's r²SCAN+rVV10 gave after the learned potential's quench.", "known_error": "It was 4% from the measured density (root mean square) in 45 oxide glasses and dense films.", "g_per_cm3": 6.8}, "thermal_conductivity": {"method": "Calculated by the harmonic theory of Allen and Feldman, in r²SCAN+rVV10 without spin, by our plane-wave PAW DFT code. That relaxed each cell's atoms again at its volume, to 0.003 eV/Å, and found its force constants by perturbation theory, at 500 eV and Γ. They were interpolated to 4×4×4 wavevectors, with the long-ranged forces of the Born charges. A mode's diffusivity sums its couplings to the others by the heat flux, and we gave that sum's delta function a Gaussian's standard deviation of 0.97 to 1 meV, which is four spacings of the lower half of the modes. The modes have Bose–Einstein statistics, and the structure is frozen at every temperature. Anharmonicity, the long free paths of sound waves, any electrons' heat and a film's interfaces are left out.", "known_error": "It usually reads low, and it failed its check on films. For about 55 bulk oxide glasses at room temperature, it gave a median 0.8 of the measured value, and 0.65 to 1.1 for eight in ten. About a quarter of those were measured as diffusivities, which we multiplied by our own heat capacities. For 19 oxide and nitride films the median was 0.8 too, but that range was 0.5 to 1.6, and it predicted the changes between one laboratory's films no better than assuming none. In–Zn and In–Ga–Zn oxides read 0.45 to 0.75, and no oxide of Hf or Zr could be checked. Other temperatures are nearly unchecked, and the cold values can be much lower still, as Si₃N₄'s was at 100 K.", "numerical_tests": "In tests on three to fourteen oxide cells each, other k-points, a higher cutoff or HSE06 moved the value at 300 K by under 2%. Twice the atoms moved Al₂O₃'s by 2%, and SiO₂'s by −1 ± 8%. VASP's force constants, with our own sum, agreed within 3% in two cells.", "cautions": ["Some of these results are doubtful; see the notes after them."], "at_300_k_w_per_m_k": 0.798, "its_standard_error_over_the_cells": 0.01, "by_cell_at_300_k_w_per_m_k": {"1": 0.766, "2": 0.777, "3": 0.804, "4": 0.857, "5": 0.764, "6": 0.822}, "thermal_diffusivity_at_300_k_mm2_per_s": 0.323, "by_temperature_w_per_m_k": {"100 K": 0.456, "150 K": 0.595, "200 K": 0.691, "250 K": 0.755, "300 K": 0.798, "400 K": 0.85, "500 K": 0.877, "600 K": 0.893}, "notes_on_the_results": {"cautions": ["In cells 1, 4, 5 and 6, the Bragg reflections are near or over our limit for a glass, so there may be some crystalline order.", "In cell 2, some interpolated modes away from Γ are imaginary, and are left out.", "In cell 2, halving or doubling the Gaussian changes the value at 100 K by 11%."]}}, "minimum_thermal_conductivity": {"method": "Cahill and Pohl's formula, for comparison, with the speeds of sound from Voigt's averages of VASP's r²SCAN+rVV10 elastic constants. For those a learned potential proposed how the ions follow a strain.", "known_error": "For about 75 oxides and nitrides, the value at 300 K was a median 1.0 times the measured one, and 0.7 to 1.6 for eight in ten. Such cells' Young's moduli average about a fifth under the measured ones, so the speeds are probably a tenth low.", "longitudinal_and_transverse_speeds_km_per_s": [4.76, 2.4], "at_300_k_w_per_m_k": 0.85, "at_high_temperature_w_per_m_k": 0.94}, "thermodynamics": {"method": "Our harmonic sums over the same r²SCAN+rVV10 modes of our DFT code, at constant volume.", "known_error": "They weren't checked against measurements. They leave out anharmonicity, expansion, the glass transition and the configurational entropy.", "heat_capacity_j_per_g_k": {"100 K": 0.168, "150 K": 0.241, "200 K": 0.296, "250 K": 0.336, "300 K": 0.363, "400 K": 0.397, "500 K": 0.416, "600 K": 0.427}, "vibrational_entropy_at_300_k_j_per_k_and_mole_of_atoms": 22.8, "zero_point_energy_mev_per_atom": 59.2}, "vibrations": {"method": "Our sums over the same harmonic r²SCAN+rVV10 modes and Allen–Feldman diffusivities of our DFT code, with the cells pooled. A participation ratio is 1 where all atoms share a mode's energy equally.", "known_error": "They weren't checked against measurements. In four cells of various glasses, VASP's wavenumbers agreed within about 5 cm⁻¹ (root mean square). So small a cell describes the lowest band poorly, and overstates a localised mode's participation ratio.", "columns": ["per cent of the modes", "their mean diffusivity in mm²/s", "per cent of the conductivity at 300 K", "their mean participation ratio at Γ", "per cent of the infrared intensity at Γ, by the Born charges of every cell"], "by_wavenumber_per_cm": {"0 to 50": [2.1, 0.861, 7.0, 0.2, 0.4], "50 to 100": [10.3, 0.469, 18.4, 0.29, 1.3], "100 to 150": [12.9, 0.412, 20.0, 0.32, 2.4], "150 to 200": [9.9, 0.372, 13.4, 0.35, 4.1], "200 to 250": [8.5, 0.245, 7.3, 0.35, 5.9], "250 to 300": [6.9, 0.183, 4.3, 0.3, 11.0], "300 to 350": [7.2, 0.24, 5.5, 0.28, 14.0], "350 to 400": [6.8, 0.288, 5.8, 0.27, 16.7], "400 to 450": [6.7, 0.288, 5.3, 0.28, 16.7], "450 to 500": [7.3, 0.276, 5.1, 0.29, 11.5], "500 to 550": [6.7, 0.245, 3.8, 0.27, 6.3], "550 to 600": [6.1, 0.201, 2.6, 0.22, 4.4], "600 to 650": [4.8, 0.12, 1.1, 0.13, 2.7], "650 to 700": [3.0, 0.058, 0.3, 0.06, 1.9], "700 to 750": [0.8, 0.019, 0.0, 0.03, 0.8], "750 to 800": [0.1, 0.003, 0.0, 0.02, 0.0]}}, "dielectric_response": {"method": "Perturbation theory in r²SCAN+rVV10 by our DFT code, on a shifted 2×2×2 mesh, with the ions' part from the harmonic modes at Γ. One soft mode can dominate that part in a cell, so these are medians over every cell.", "known_error": "These weren't themselves checked against measurements. In 356 oxide cells both constants were a median 2% above those of a method in VASP, whose static constant erred by about 25% against measured oxides. That one was 1.6 to 1.8 times too high for five of nine films with much La or Zr, and only 0.4 to 0.6 of the four highest measured constants, those of Nb₂O₅, SrTa₂O₆, LaLuO₃ and a bismuth borate.", "electronic_dielectric_constant": 4.57, "static_dielectric_constant": 16.9, "mean_born_charges_e": {"In": 3.24, "O": -2.16, "Zn": 2.19}}, "notes_on_the_results": {"remarks": ["4 of the 6 melts showed Bragg peaks at first, and ended amorphous only when cooled again, faster."]}, "run_times": ["r²SCAN+rVV10 relaxation, perturbation theory with a field and Allen–Feldman sums in our DFT code, 6 runs (99 atoms): 700 to 919 s each on 16 vCPUs (AMD EPYC)."]}